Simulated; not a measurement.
{"formula": "MoIr2Ge3", "space_group": "Pmc2_1", "property": "Bader charges", "method": {"name": "r²SCAN, with Bader's analysis of the density", "program": "our DFT code", "known_error": "In our tests on over 100 crystals, our DFT code's and VASP's mean charges of an element differed by 0.01 e in the median, and by about 0.3 e at most, in perchlorates, where our DFT code's match a calculation with all the electrons."}, "notes": ["Sites are numbered by element in the order of the structure's list, and are given only where an element's atoms differ by 0.05 e or more.", "A Bader charge is not an oxidation state: in a salt it's usually smaller, and in an alloy it also counts how the atoms share the space.", "Our own script averages the atoms' charges, and gives any maximum of the density on a bond between two like atoms of a non-metal or metalloid to those atoms.", "Electrons between the atoms, as in an electride, count as an atom's unless the density has a maximum there.", "The values leave out spin–orbit coupling."], "values": {"mean_charges_e": {"Mo": 0.59, "Ir": -0.69, "Ge": 0.26}, "charges_of_unlike_sites_e": {"Ir1": -0.78, "Ir2": -0.59, "Ge1": 0.51, "Ge2": 0.02, "Ge3": 0.26}, "mean_basin_volumes_Å3": {"Mo": 15.0, "Ir": 18.5, "Ge": 14.0}}, "structure": {"cell": {"a": 3.61, "b": 9.414, "c": 5.537}, "sites": [["Mo", "2a", 0, 0.1, 0], ["Ir", "2a", 0, 0.2123, 0.4909], ["Ir", "2b", 0.5, 0.4736, 0.4934], ["Ge", "2a", 0, 0.3871, 0.8112], ["Ge", "2b", 0.5, 0.0706, 0.6673], ["Ge", "2b", 0.5, 0.2793, 0.184]], "relaxed_in": "r²SCAN", "starting_structure": "a calculated one from the Alexandria database"}, "ground_state": {"method": "r²SCAN", "program": "our DFT code", "energy_above_hull_meV_per_atom": 99, "magnetic_order": "none"}, "run_times": {"this_property": ["Our DFT code, r²SCAN single point with Bader charges (12 atoms, 504 k-points): 20 s on 16 vCPUs (AMD EPYC)."]}}